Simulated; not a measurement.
{"formula": "K2Na(CO3)(HCO3)·2H2O", "space_group": "Pnma", "property": "electric field gradients and quadrupole couplings", "method": {"name": "r²SCAN+rVV10", "program": "dft", "known_error": "In our tests on 74 crystals, 83 quadrupole couplings of various elements lay typically 10% from the measured ones, and within 25% four times in five, though small ones can be far off."}, "notes": ["The gradients are for atoms at rest. Vzz is the tensor's principal value of largest size. A coupling is the size of eQVzz/h, for the isotope's tabulated quadrupole moment Q (Stone, IAEA, INDC(NDS)-0833, 2021). A site's number counts its element's sites in the structure's order.", "Our tests had no ²H. Where water or a CH₃, NH₃ or NH₄ group turns, a measured coupling is an average, and can be far smaller.", "The remaining notes are on the crystal's structure and ground state.", "The gap in r²SCAN+rVV10 is typically 20 to 30% too narrow, by our tests."], "caution": "Some of these results are doubtful; see the notes after them.", "values": {"sites": {"K": {"Vzz_1e21_V_per_m2": -1.74, "asymmetry": 0.75, "isotope": "39K", "quadrupole_coupling_size_MHz": 2.53, "highest_NQR_line_MHz": 1.38}, "Na": {"Vzz_1e21_V_per_m2": 1.9, "asymmetry": 0.4, "Vzz_axis": "at 88° to its shortest bond (to O)", "isotope": "23Na", "quadrupole_coupling_size_MHz": 4.77, "highest_NQR_line_MHz": 2.45}, "H1": {"Vzz_1e21_V_per_m2": 1.14, "asymmetry": 0.3, "isotope": "2H", "quadrupole_coupling_size_MHz": 0.079, "highest_NQR_line_MHz": 0.065}, "H2": {"Vzz_1e21_V_per_m2": 3.35, "asymmetry": 0.14, "isotope": "2H", "quadrupole_coupling_size_MHz": 0.231, "highest_NQR_line_MHz": 0.181}, "H3": {"Vzz_1e21_V_per_m2": 3.41, "asymmetry": 0.13, "isotope": "2H", "quadrupole_coupling_size_MHz": 0.236, "highest_NQR_line_MHz": 0.185}, "C1": {"Vzz_1e21_V_per_m2": 2.78, "asymmetry": 0.83}, "C2": {"Vzz_1e21_V_per_m2": 3.11, "asymmetry": 0.1}, "O1": {"Vzz_1e21_V_per_m2": 12.5, "asymmetry": 0.27, "isotope": "17O", "quadrupole_coupling_size_MHz": 7.72, "highest_NQR_line_MHz": 2.28}, "O2": {"Vzz_1e21_V_per_m2": -12.1, "asymmetry": 0.89, "isotope": "17O", "quadrupole_coupling_size_MHz": 7.46, "highest_NQR_line_MHz": 2.01}, "O3": {"Vzz_1e21_V_per_m2": -11.8, "asymmetry": 1.0, "isotope": "17O", "quadrupole_coupling_size_MHz": 7.3, "highest_NQR_line_MHz": 1.93}, "O4": {"Vzz_1e21_V_per_m2": -12.8, "asymmetry": 0.8, "isotope": "17O", "quadrupole_coupling_size_MHz": 7.91, "highest_NQR_line_MHz": 2.16}, "O5": {"Vzz_1e21_V_per_m2": 11.7, "asymmetry": 0.96, "isotope": "17O", "quadrupole_coupling_size_MHz": 7.25, "highest_NQR_line_MHz": 1.93}, "O6": {"Vzz_1e21_V_per_m2": 11.9, "asymmetry": 0.72, "isotope": "17O", "quadrupole_coupling_size_MHz": 7.34, "highest_NQR_line_MHz": 2.03}, "O7": {"Vzz_1e21_V_per_m2": -13.1, "asymmetry": 0.86, "isotope": "17O", "quadrupole_coupling_size_MHz": 8.14, "highest_NQR_line_MHz": 2.2}}}, "structure": {"cell": {"a": 9.144, "b": 7.772, "c": 11.396}, "sites": [["K", "8d", 0.1984, 0.0115, 0.1174], ["Na", "4c", 0.4667, 0.25, 0.8376], ["H", "4c", 0.4983, 0.25, 0.5346], ["H", "8d", 0.0388, 0.622, 0.703], ["H", "8d", 0.0966, 0.113, 0.3804], ["C", "4c", 0.1668, 0.25, 0.8572], ["C", "4c", 0.3415, 0.25, 0.3748], ["O", "4c", 0.0202, 0.25, 0.8739], ["O", "4c", 0.2085, 0.25, 0.7517], ["O", "4c", 0.234, 0.25, 0.4476], ["O", "4c", 0.249, 0.25, 0.9458], ["O", "4c", 0.32, 0.25, 0.2633], ["O", "4c", 0.4751, 0.25, 0.4127], ["O", "8d", 0.0241, 0.0414, 0.34]], "relaxed_in": "r²SCAN+rVV10", "starting_structure": "a calculated one from the Materials Project"}, "ground_state": {"method": "r²SCAN+rVV10", "program": "dft", "energy_above_hull_meV_per_atom": 2, "magnetic_order": "none"}, "notes_on_the_results": {"notes": ["Where the asymmetry is near 1, Vzz's sign and axis say little."]}, "run_times": {"this_property": ["r²SCAN+rVV10 single point with electric field gradients (72 atoms, 54 k-points): 30 s on 16 vCPUs (AMD EPYC)."]}}